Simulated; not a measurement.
{"formula": "CaAu2Ge2", "space_group": "I4/mmm", "property": "electron–phonon coupling and superconductivity", "method": {"name": "An attempt at harmonic phonons and their coupling to the electrons by linear response in PBEsol, with spin–orbit coupling", "program": "dft", "known_error": "In our tests on 11 heavy superconductors it gave 0.4 to 3.4 times the measured transition temperatures, and typically 0.8 times."}, "notes": ["The second relaxation has no spin–orbit coupling.", "It's in PBEsol since we don't run r²SCAN's linear response with spin–orbit coupling."], "values": {"electron_phonon_coupling_lambda": null, "superconducting_temperature_K": null}, "structure": {"cell": {"a": 4.456, "c": 10.295}, "sites": [["Ca", "2a", 0, 0, 0], ["Au", "4d", 0, 0.5, 0.25], ["Ge", "4e", 0, 0, 0.3818]], "relaxed_in": "r²SCAN", "starting_structure": "a measured one from the Crystallography Open Database"}, "ground_state": {"method": "r²SCAN", "program": "dft", "energy_above_hull_meV_per_atom": 40, "magnetic_order": "none"}, "notes_on_the_results": {"notes": ["No value is given. In PBEsol it has an imaginary harmonic phonon, of 2.1i meV at Γ. The crystal may distort, or be held by its atoms' own motion, or the functional may be wrong. A mode this small can also come from too few k-points. Over the two modes of that frequency, Ge has 51% of the atoms' mean square displacement and Au 49%. That displacement is 100% in the plane of a and b. Of the mean square motion between Ge and its nearest neighbours (Au and Ge), nearly all is across the bonds. For the linear response, the crystal was first relaxed again in PBEsol, where its volume is 1.7% smaller."]}, "run_times": {"this_property": ["PBEsol single point, 2 runs (5 atoms): 4 s (75 k-points) and 8 s (864 k-points) on 4 vCPUs (AMD EPYC).", "PBEsol relaxation (5 atoms, 400 k-points, 6 steps): 9 s on 4 vCPUs (AMD EPYC).", "PBEsol+SOC DFPT electron–phonon coupling with its ground state, Boltzmann resistivity and Eliashberg equations, completed despite an imaginary phonon (5 atoms, 432 k-points, 16-point q-mesh, 8,192-point fine k- and q-mesh): 88 min on 60 vCPUs (Intel Xeon).", "Together these used 88 vCPU-hours."]}}